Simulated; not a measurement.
{"material": "A free film of tetragonal (P4₂/nmc) ZrO2 with (112) faces, 8 layers of cations thick, at its crystal's own lattice, bare", "series": ["A free film of ZrO2, about 1.5 nm thick, at its crystal's own lattice, bare. What changes is the phase and its face.", "A free film of a compound in the phase tetragonal (P4₂/nmc) with (112) faces, 8 layers of cations thick, at its crystal's own lattice, bare. What changes is the compound.", "A free film of ZrO2 with faces that come from the fluorite cube's {110}, 8 layers of cations thick, at its crystal's own lattice, bare. What changes is the phase and its face.", "A free film of tetragonal (P4₂/nmc) ZrO2 with (112) faces, at its crystal's own lattice, bare. What changes is the thickness.", "A free film of tetragonal (P4₂/nmc) ZrO2 with (112) faces, 8 layers of cations thick, bare. What changes is the strain.", "A free film of tetragonal (P4₂/nmc) ZrO2 with (112) faces, 8 layers of cations thick, at its crystal's own lattice, with both faces ended alike. What changes is the ending.", "A free film of tetragonal (P4₂/nmc) ZrO2 with (112) faces, 8 layers of cations thick, at its crystal's own lattice, bare. What changes is the cell, in which a larger one allows more reconstructions."], "method": "Plane-wave PAW DFT in VASP 6.6.1, with static nuclei and a 600 eV cutoff, on a neutral periodic film of Zr16O32 with 14 Å of vacuum and a dipole correction. It was cut from the crystal's r²SCAN+rVV10 structure (indexed on a cell of 3.595, 3.595 and 5.204 Å at 90.0°, 90.0° and 90.0°), with a face of 5.084 × 7.275 Å at 90.0°. Energies are on a 2×1 k-mesh that is shifted off Γ. Levels are on a 2×2 one with Γ, which can miss a band's edge, and so are HSE06's energies, as differences from r²SCAN+rVV10's. One-shot HSE06 is HSE06's energy and levels on r²SCAN+rVV10's orbitals, without self-consistency. There is no vibrational energy, substrate or electrode. The learned potential PET-MAD, with an electrostatic term of ours, relaxed 231 arrangements of a face on 1 cut between the layers of cations, with the inside held, and then 35 whole films. It also relaxed 22 starts made from the forms that like films take at another thickness or strain, in a smaller cell or in a like compound. This film comes from such a start. With steps from PET-MAD, r²SCAN+rVV10 relaxed 3 structures, and this is the lowest that keeps the phase. The others ended +0.15 and -0.49 eV from it. No larger cell was searched, and no other phase unless this film or a like one fell into it. Every atom was free, with no symmetry. The other functionals' values are single points on that structure and on its crystal's. By our own marks, a film keeps its phase if at most a twentieth of its middle layers' bonds break, as few are new, and as vectors they lie within 0.3 Å of the crystal's on average, and keep 40% of the differences between their lengths. A bond that moves by over 1.2 Å counts as broken.", "known_errors": ["r²SCAN+rVV10's bare surface energies, as means over Wulff shapes, against 17 measured on oxides, nearly all by calorimetry on powders: 28% off on average (our mark is 25%), and 7 are too large in size; the changes between them are 79% off (mark 50%), and 37 of 49 go the right way. This missed our marks. The measurements disagree too: monoclinic ZrO2 has 3.45 J/m² by its heat of solution (Radha et al., 2009), and 1.93 by that of adsorbing water (Drazin and Castro, 2015).", "r²SCAN+rVV10's shifts of the outer atoms, against 18 from diffraction on TiO2, Al2O3, MgO and ZnO: 64% off on average (our mark is 40%), and 12 are too large in size; 16 of 18 have the right sign. This missed our marks.", "The crystals' ionisation energies in HSE06, one-shot or self-consistent, against 9 from photoemission on oxides and GaN: 7% off on average (our mark is 10%), and 3 are too large in size; the changes between them are 71% off (mark 50%), and 24 of 27 go the right way. This missed our marks.", "A search with twice the effort, from another seed, found a lower form, by over 0.02 J/m², in 0 of 40 bare films that keep their phase. The largest gain was 0.00 J/m², or 0% of their mean surface energy.", "The records give the forms so found, but a film with no such start may have missed as much.", "In PBEsol, Quantum ESPRESSO's energies for each area differ from VASP's by 1.1% on average, in 82 of our bare films.", "On average over the 319 of our bare ZrO2 films that had both, one-shot HSE06 differs from self-consistent HSE06 by 0.2% in the energy for each area, +0.05 eV (+0.6%) in the ionisation energy and +0.12 eV (+2.4%) in the gap."], "doubts": ["Some of these results are doubtful; see the notes after them."], "thickness_at_the_crystal's_density_nm": 1.45, "r²SCAN+rVV10_phase": "Of the 96 bonds that its middle has as cut, it has broken 2, and it has made 0 new. As vectors they lie 0.20 Å from the crystal's, and have 98% of the differences between their lengths. The coordination there is 6.5. So it keeps its phase. It is only metastable, as another film that was found lies 0.49 eV a cell (30 meV per cation) lower in r²SCAN+rVV10, at the same lattice. Of the 96 bonds that that one's middle has as cut, it has broken 12, and it has made 0 new. As vectors they lie 0.55 Å from the crystal's, and have 110% of the differences between their lengths. The coordination there is 6.8. So it has left its phase, as it was cut. Of the compound's crystals that we calculated, each turned and strained to fit, the nearest to its middle is polar orthorhombic (Pca2₁), with the atoms a root-mean-square 0.08 Å off, and the next is non-polar orthorhombic (Pbcn), at 0.37 Å.", "energies": {"about": "The film's energy over that of its crystal, for the area of its two faces, so it's their mean.", "surface_energy_J_per_m2": {"r²SCAN+rVV10": 1.909, "r²SCAN": 1.656, "PBEsol": 1.565, "LDA": 1.837, "one-shot HSE06": 1.533, "HSE06": 1.535, "spread_as_percent_of_the_main_value": 20}, "the_compound's_usual_phase": "monoclinic (P2₁/c)", "the_film's_energy_over_that_phase's_crystal_meV_per_cation": {"r²SCAN+rVV10": 611.6, "r²SCAN": 557.6, "PBEsol": 530.2, "LDA": 584.7, "one-shot HSE06": 538.9, "HSE06": 538.2}, "its_own_crystal's_part_of_that_meV_per_cation": {"r²SCAN+rVV10": 60.9, "r²SCAN": 79.8, "PBEsol": 78.7, "LDA": 54.7, "one-shot HSE06": 96.6, "HSE06": 95.3}}, "r²SCAN+rVV10_stress": {"about": "The film's stress beyond its crystal's, as the mean of its two faces. It's positive where a face would shrink, and x is along the cell's first axis.", "surface_stress_N_per_m": {"xx": -2.21, "yy": 5.08, "xy": -0.03}}, "levels_eV": {"the_top's_vacuum_over_the_bottom's": {"r²SCAN+rVV10": -0.01, "r²SCAN": -0.01, "PBEsol": -0.01, "LDA": -0.01, "HSE06": -0.01}, "about_the_edges": "Against the vacuum beside each face. The film's own edges are its last filled and first empty levels, wherever in the film they lie. The crystal's edges are those of the bulk, placed by the mean potential at the middle layers' cations, so they leave out surface states and confinement.", "the_film's_own_edges": {"r²SCAN+rVV10": {"top": {"ionisation_energy": 6.36, "electron_affinity": 2.38}, "bottom": {"ionisation_energy": 6.36, "electron_affinity": 2.39}, "gap": 3.97}, "one-shot HSE06": {"top": {"ionisation_energy": 7.1, "electron_affinity": 1.92}, "bottom": {"ionisation_energy": 7.11, "electron_affinity": 1.93}, "gap": 5.18}, "HSE06": {"top": {"ionisation_energy": 7.05, "electron_affinity": 1.98}, "bottom": {"ionisation_energy": 7.06, "electron_affinity": 1.99}, "gap": 5.07}}, "the_crystal's_edges": {"r²SCAN+rVV10": {"top": {"ionisation_energy": 7.09, "electron_affinity": 2.51}, "bottom": {"ionisation_energy": 7.1, "electron_affinity": 2.51}, "gap": 4.58}, "one-shot HSE06": {"top": {"ionisation_energy": 7.81, "electron_affinity": 2.01}, "bottom": {"ionisation_energy": 7.82, "electron_affinity": 2.02}, "gap": 5.8}, "HSE06": {"top": {"ionisation_energy": 7.79, "electron_affinity": 2.08}, "bottom": {"ionisation_energy": 7.8, "electron_affinity": 2.09}, "gap": 5.7}}}, "r²SCAN+rVV10_structure": {"about": "Coordinations are Hoppe's effective ones, with their weighted bond lengths. An anion's charge is Bader's, with its hydrogens'. A face's anions are those down to 1.2 Å under its outer layer of cations.", "space_group_within_0.05_A": "P2_1", "its_cut_leaves_two_like_faces": true, "the_crystal": {"coordination": 6.7, "bond_A": 2.156, "bader_charge_e": 2.69, "anions": ["8 O on 4 cations at 2.23 Å, -1.34 e"]}, "layers_of_cations_from_the_top": {"coordination": [5.2, 6.0, 6.6, 6.4, 6.4, 6.7, 6.0, 5.2], "bond_A": [2.089, 2.115, 2.16, 2.145, 2.145, 2.16, 2.115, 2.089], "bader_charge_e": [2.6, 2.66, 2.69, 2.68, 2.68, 2.69, 2.66, 2.6]}, "spacings_between_them_A": [1.526, 1.997, 1.799, 1.822, 1.798, 1.997, 1.527], "their_changes_from_the_crystal's_percent": [-16.1, 9.8, -1.1, 0.2, -1.1, 9.8, -16.0], "each_face's_anions_and_any_foreign_ones_inside": {"top": ["2 O on 2 cations at 2.04 Å, -1.26 e", "2 O on 3 cations at 2.12 Å, -1.32 e"], "bottom": ["2 O on 2 cations at 2.04 Å, -1.26 e", "2 O on 3 cations at 2.13 Å, -1.32 e"]}, "cell_A": [[5.084, 0.0, 0.0], [0.0, 7.275, 0.0], [0.0, 0.0, 28.0]], "fractional_positions": {"O": "0.8498 0.0871 0.7502; 0.3204 0.6602 0.7389; 0.8357 0.5638 0.7245; 0.2970 0.0739 0.7194; 0.7563 0.8639 0.6700; 0.2923 0.3669 0.6684; 0.7935 0.2782 0.6628; 0.2512 0.8101 0.6556; 0.7150 0.5912 0.6089; 0.2251 0.1072 0.6030; 0.7241 0.0492 0.5902; 0.1940 0.5607 0.5855; 0.7195 0.3471 0.5395; 0.2229 0.8505 0.5386; 0.7292 0.7880 0.5281; 0.2214 0.2970 0.5254; 0.7211 0.0885 0.4747; 0.2300 0.5975 0.4720; 0.7237 0.5351 0.4614; 0.2191 0.0383 0.4606; 0.6940 0.8250 0.4146; 0.2244 0.3361 0.4100; 0.7252 0.2781 0.3972; 0.2150 0.7944 0.3912; 0.7513 0.5753 0.3446; 0.2942 0.1078 0.3373; 0.7927 0.0186 0.3317; 0.2563 0.5216 0.3302; 0.7974 0.3115 0.2807; 0.3350 0.8220 0.2756; 0.8197 0.7252 0.2612; 0.3505 0.2981 0.2498", "Zr": "0.0425 0.8463 0.7228; 0.0186 0.3039 0.7225; 0.5256 0.5979 0.6789; 0.4878 0.0844 0.6574; 0.9705 0.8135 0.5982; 0.9764 0.3341 0.5955; 0.4678 0.0708 0.5329; 0.4684 0.5720 0.5323; 0.9683 0.8131 0.4678; 0.9680 0.3142 0.4672; 0.4760 0.0515 0.4046; 0.4707 0.5719 0.4020; 0.9879 0.3010 0.3427; 0.0253 0.7875 0.3212; 0.5189 0.0811 0.2776; 0.5424 0.5386 0.2773"}}, "notes_on_the_results": {"doubts": ["Any faces with which it leaves its phase are passed over, so its faces needn't be those that it has at other thicknesses.", "No barrier towards the lower film was calculated, so this one may only rest on a shoulder on the way there."]}, "run_times": ["a crystal's r²SCAN+rVV10 relaxation in VASP, with steps from PET-MAD, 10 runs (12 to 24 atoms): 274 to 1,537 s each on 16 vCPUs (AMD EPYC, Intel Xeon).", "a search of the faces with the learned potential PET-MAD, 2 runs (48 atoms): 255 to 364 s each on 16 vCPUs (AMD EPYC, Intel Xeon).", "a film's r²SCAN+rVV10 relaxation in VASP, with steps from PET-MAD, 4 runs (48 atoms): 267 to 815 s each on 16 vCPUs (AMD EPYC, Intel Xeon).", "relaxations with the learned potential PET-MAD, 2 runs (48 atoms): 107 to 134 s each on 8 vCPUs (AMD EPYC, Intel Xeon).", "a film's single points in VASP, in r²SCAN+rVV10, r²SCAN, PBEsol and the LDA, with Bader's charges by critic2 (48 atoms): 713 s on 16 vCPUs (AMD EPYC).", "a film's one-shot HSE06 single point in VASP, after one in r²SCAN+rVV10 (48 atoms): 776 s on 16 vCPUs (AMD EPYC).", "a film's HSE06 single point in VASP, after one in r²SCAN+rVV10 (48 atoms): 4,125 s on 32 vCPUs (Intel Xeon).", "a crystal's single points in VASP, in r²SCAN+rVV10, r²SCAN, PBEsol and the LDA, with Bader's charges by critic2 (12 atoms): 152 s on 8 vCPUs (Intel Xeon).", "a crystal's one-shot HSE06 single point in VASP, after one in r²SCAN+rVV10, 3 runs (12 atoms): 183 to 213 s each on 8 vCPUs (AMD EPYC).", "a crystal's HSE06 single point in VASP, after one in r²SCAN+rVV10, 3 runs (12 atoms): 835 to 1,148 s each on 32 vCPUs (AMD EPYC).", "a crystal's single points in VASP, in r²SCAN+rVV10, r²SCAN, PBEsol and the LDA, with Bader's charges by critic2, 2 runs (12 atoms): 155 to 179 s each on 16 vCPUs (AMD EPYC).", "a crystal's r²SCAN+rVV10 relaxation in VASP, with steps from PET-MAD, 2 runs (12 atoms): 330 to 446 s each on 8 vCPUs (Intel Xeon)."]}